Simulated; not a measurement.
{"material": "amorphous Ta₄₄Si₃₁Hf₂₅ oxide", "family": "amorphous high-κ oxides", "design": {"base": "Ta", "second": "Si", "second_percent": 31, "third": "Hf", "third_percent": 25, "fourth": null, "fourth_percent": 0, "nitrogen": 0}, "nominal_atomic_percent": {"Hf": 7.76, "O": 68.94, "Si": 9.63, "Ta": 13.66}, "method": "One cell of this glass, which learned potentials quenched from the melt and DFT then relaxed. One cell's values scatter about the glass's. Springs kept the hot anions from pairing. So fast a quench leaves more disorder than a real glass has, and the composition may really crystallise or unmix. VASP then calculated the cells in r²SCAN+rVV10 at one k-point, without spin. A cell counts as relaxed if no force is over 0.15 eV/Å. A learned potential proposes how the ions follow a strain or a field, and directions in which it slides are pinned. That can leave one cell's modulus a fifth too high. The moduli are Voigt's averages, an upper bound. Neighbours are counted within 1.32 times the cation's usual distance to its three nearest anions, and their means are over the cations. The mean bond length averages each kind of bond's median. The formation energy is from the elements' crystals and molecules, whose runs had their own cutoff and k-meshes, with no correction. The electrons' responses are plain r²SCAN's. The spectrum is of independent electrons on a finer mesh, with the empty bands raised by HSE06's shift. Tauc's line is fitted where α is 30,000 to 200,000 per cm, and no gap is given where it ends well below the cells' lowest transitions. The index is at 633 nm, from ε∞ in a finite field, with that spectrum's dispersion.", "check_against_measurements": {"summary": "Against measurements on dense films and bulk glasses of oxides and oxynitrides, this method's mean error, and its root-mean-square error in a change, were: density 1% low and 5% (45 cases); Young's modulus 18% low and 21% (29 cases); index 1% high and 3% (34 cases); dielectric constant κ 3% low and 37% (76 cases); Tauc gap 13% low and 23% (31 cases, and 1 with no value). Over amorphous materials of all sorts, they were 1% high and 2% for 50 bond lengths, and 1% high and 13% for 53 coordination numbers. No formation energy or thermal conductivity was compared.", "properties": {"density": {"bar": "met", "least_change_taken_as_resolved": "12%"}, "Young's modulus": {"bar": "missed, with an error in a change of 21% (23% among films), against a bar of 11% and 64% for predicting no change", "least_change_taken_as_resolved": "26%"}, "refractive index": {"bar": "missed, with an error in a change of 4.1% among films, against a bar of 3.5% and 19% for predicting no change", "least_change_taken_as_resolved": "7%"}, "dielectric constant κ": {"bar": "missed, with an error in a change of 37% (45% among films), against a bar of 15% and 90% for predicting no change", "least_change_taken_as_resolved": "57%"}, "Tauc gap": {"bar": "missed, with an error in a change of 23%, against a bar of 9% and 39% for predicting no change", "least_change_taken_as_resolved": "26%"}, "mean bond length": {"bar": "missed, with an error in a change of 2.7% among films, against a bar of 2% and 22% for predicting no change", "least_change_taken_as_resolved": "4%"}, "mean coordination number": {"bar": "missed, with an error in a change of 13% (15% among films), against a bar of 10% and 69% for predicting no change", "least_change_taken_as_resolved": "17%"}}}, "atoms_in_the_cell": {"Hf": 8, "O": 71, "Si": 10, "Ta": 14}, "density_g_per_cm3": 6.131, "youngs_modulus_gpa": 81.992, "mean_coordination": 5.219, "mean_bond_length_angstrom": 1.92, "formation_energy_ev_per_atom": -3.158, "static_dielectric_constant": 12.589, "refractive_index": 1.876, "tauc_gap_ev": 5.086, "bulk_modulus_gpa": 55.477, "shear_modulus_gpa": 32.701, "electronic_dielectric_constant": 3.411, "hse06_gap_between_levels_at_gamma_ev": 4.942, "failures": [], "structure_from_the_learned_potential": {"cubic_cell_side_angstrom": 11.351, "positions_angstrom": {"Hf": [[9.381, 9.395, 6.65], [10.341, 1.826, 4.747], [2.74, 1.112, 3.428], [0.966, 7.614, 5.154], [1.652, 1.912, 6.548], [5.885, 5.026, 8.334], [7.916, 7.666, 9.297], [4.971, 7.841, 10.971]], "O": [[10.111, 4.328, 10.995], [5.271, 5.294, 6.498], [7.6, 9.517, 7.986], [10.104, 8.876, 2.302], [7.828, 2.236, 0.658], [1.777, 11.265, 1.872], [0.017, 0.993, 6.272], [2.744, 1.016, 11.013], [5.916, 6.731, 9.427], [3.698, 8.795, 9.427], [4.347, 4.139, 9.18], [3.756, 10.69, 3.405], [10.202, 0.913, 0.658], [1.092, 4.86, 10.009], [8.11, 4.825, 5.552], [0.804, 2.584, 1.169], [9.536, 7.708, 7.79], [1.423, 4.232, 3.014], [6.63, 9.017, 10.344], [0.2, 3.447, 5.543], [6.548, 5.281, 3.027], [0.756, 7.86, 9.487], [0.847, 1.715, 3.569], [10.38, 10.357, 8.046], [1.207, 8.511, 1.451], [2.779, 2.839, 4.912], [10.101, 0.048, 3.814], [10.632, 6.037, 5.557], [9.431, 8.91, 10.195], [3.889, 4.874, 3.732], [5.642, 7.08, 4.622], [0.335, 7.035, 3.368], [7.088, 3.313, 7.341], [1.204, 3.547, 7.842], [8.063, 0.024, 10.699], [0.343, 2.017, 9.919], [3.745, 1.969, 2.02], [5.379, 9.719, 5.108], [3.144, 3.593, 0.099], [8.235, 10.035, 5.004], [8.133, 11.268, 1.929], [1.982, 5.449, 5.311], [8.143, 7.619, 5.699], [0.469, 10.568, 10.828], [8.534, 2.146, 5.487], [10.359, 4.978, 7.89], [7.415, 0.947, 8.34], [6.153, 3.311, 4.862], [10.765, 6.648, 0.888], [6.237, 4.374, 0.601], [6.986, 3.293, 9.729], [3.973, 9.1, 0.997], [5.139, 11.156, 9.546], [10.93, 8.918, 5.523], [2.711, 1.182, 8.099], [5.274, 2.005, 11.269], [2.627, 8.513, 6.372], [8.488, 5.492, 1.474], [2.606, 0.284, 5.406], [3.572, 6.394, 11.246], [1.023, 6.82, 7.125], [10.222, 3.118, 3.112], [9.387, 2.736, 8.776], [7.77, 5.897, 8.028], [2.388, 8.788, 3.975], [8.75, 6.401, 10.467], [7.367, 8.819, 2.956], [1.705, 9.983, 8.499], [6.192, 6.952, 0.948], [4.107, 10.446, 7.145], [3.08, 6.315, 8.64]], "Si": [[7.502, 3.316, 5.733], [0.388, 3.031, 2.653], [3.727, 2.13, 0.405], [8.605, 0.814, 0.649], [11.241, 7.709, 2.004], [6.865, 5.602, 1.484], [7.832, 2.47, 8.562], [6.571, 2.962, 11.298], [9.563, 5.734, 0.305], [2.455, 4.316, 4.242]], "Ta": [[10.99, 3.732, 9.438], [3.504, 9.945, 5.333], [8.975, 10.12, 3.141], [2.615, 9.568, 2.126], [5.51, 5.132, 4.583], [6.938, 10.693, 9.362], [0.558, 4.943, 6.655], [11.044, 9.447, 9.545], [2.27, 7.945, 8.319], [0.733, 1.009, 0.098], [2.99, 5.006, 10.183], [3.361, 10.911, 8.751], [6.772, 8.549, 4.651], [9.036, 6.15, 6.622]]}}, "structure_relaxed_by_dft": {"cubic_cell_side_angstrom": 11.336, "positions_angstrom": {"Hf": [[9.373, 9.407, 6.651], [10.32, 1.827, 4.702], [2.76, 1.138, 3.41], [0.988, 7.608, 5.151], [1.612, 1.914, 6.479], [5.878, 5.019, 8.323], [7.887, 7.66, 9.301], [4.959, 7.829, 10.969]], "O": [[10.109, 4.297, 10.958], [5.229, 5.276, 6.497], [7.576, 9.48, 7.961], [10.111, 8.834, 2.294], [7.827, 2.24, 0.695], [1.773, 11.268, 1.849], [11.311, 0.979, 6.235], [2.796, 0.889, 10.897], [5.903, 6.736, 9.406], [3.671, 8.783, 9.452], [4.365, 4.116, 9.175], [3.75, 10.698, 3.428], [10.179, 0.892, 0.662], [1.094, 4.845, 9.995], [8.052, 4.873, 5.539], [0.816, 2.552, 1.161], [9.544, 7.71, 7.808], [1.444, 4.239, 2.97], [6.602, 9.018, 10.327], [0.236, 3.432, 5.507], [6.541, 5.317, 3.022], [0.737, 7.824, 9.484], [0.859, 1.731, 3.567], [10.34, 10.368, 8.066], [1.235, 8.489, 1.458], [2.807, 2.863, 4.862], [10.101, 0.054, 3.763], [10.616, 6.014, 5.548], [9.378, 8.919, 10.205], [3.889, 4.934, 3.69], [5.661, 7.096, 4.676], [0.363, 7.004, 3.374], [7.087, 3.331, 7.328], [1.15, 3.525, 7.836], [8.016, 0.059, 10.67], [0.371, 1.97, 9.931], [3.75, 1.911, 1.943], [5.37, 9.739, 5.176], [3.104, 3.491, 0.021], [8.242, 10.06, 5.005], [8.107, 11.223, 1.921], [1.977, 5.457, 5.291], [8.156, 7.646, 5.735], [0.435, 10.494, 10.868], [8.531, 2.186, 5.468], [10.328, 4.972, 7.875], [7.396, 0.94, 8.284], [6.127, 3.312, 4.846], [10.776, 6.609, 0.89], [6.226, 4.36, 0.603], [7.022, 3.289, 9.719], [3.995, 9.081, 1.03], [5.113, 11.157, 9.494], [10.91, 8.896, 5.52], [2.643, 1.227, 8.077], [5.303, 1.973, 11.203], [2.61, 8.516, 6.396], [8.495, 5.446, 1.462], [2.564, 0.32, 5.391], [3.596, 6.349, 11.265], [1.023, 6.807, 7.124], [10.212, 3.134, 3.081], [9.399, 2.695, 8.728], [7.758, 5.893, 8.037], [2.378, 8.8, 4.002], [8.758, 6.398, 10.454], [7.364, 8.798, 2.99], [1.664, 9.978, 8.537], [6.231, 6.944, 0.909], [4.001, 10.486, 7.185], [3.076, 6.294, 8.641]], "Si": [[7.482, 3.346, 5.711], [0.398, 3.044, 2.633], [3.743, 2.047, 0.324], [8.574, 0.803, 0.655], [11.257, 7.673, 2.003], [6.875, 5.59, 1.473], [7.833, 2.458, 8.53], [6.582, 2.953, 11.28], [9.571, 5.701, 0.294], [2.469, 4.345, 4.203]], "Ta": [[10.999, 3.675, 9.408], [3.495, 9.971, 5.386], [8.975, 10.081, 3.125], [2.628, 9.562, 2.148], [5.508, 5.149, 4.579], [6.905, 10.682, 9.326], [0.551, 4.95, 6.642], [11.005, 9.412, 9.543], [2.268, 7.943, 8.338], [0.72, 0.95, 0.143], [2.994, 4.984, 10.175], [3.27, 10.988, 8.83], [6.776, 8.578, 4.704], [9.038, 6.157, 6.652]]}}, "run_times": ["melt and quench on the learned potential PET-MAD-S 1.6 (with VASP's single points, to correct its pressure), 6 runs (100 to 103 atoms): 5,819 to 7,727 s each on 4 vCPUs (AMD EPYC).", "r²SCAN+rVV10 relaxation in VASP, 6 runs (100 to 103 atoms): 383 to 1,268 s each on 16 vCPUs (AMD EPYC, Intel Xeon).", "r²SCAN response to a field in VASP, 4 runs (100 to 103 atoms): 1,193 to 2,614 s each on 16 vCPUs (AMD EPYC, Intel Xeon).", "r²SCAN+rVV10 force constants in VASP, 4 runs (100 to 103 atoms): 547 to 657 s each on 16 vCPUs (AMD EPYC, Intel Xeon).", "r²SCAN+rVV10 elastic constants in VASP, 6 runs (100 to 103 atoms): 867 to 1,667 s each on 16 vCPUs (AMD EPYC).", "HSE06 levels in VASP, 4 runs (100 to 103 atoms): 187 to 745 s each on 16 vCPUs (AMD EPYC).", "r²SCAN optical spectrum in VASP, 4 runs (100 to 103 atoms): 476 to 848 s each on 16 vCPUs (AMD EPYC, Intel Xeon).", "r²SCAN response to a field in VASP (again, by damped steps, as the Born charges had missed their sum rule) (103 atoms): 3,366 s on 16 vCPUs (AMD EPYC)."]}